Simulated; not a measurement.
{"material": "amorphous SiO₂/largely crystalline HfO₂ with an oxide layer of 50% Ce and 50% Ge", "family": "dipole layers between amorphous silica and largely crystalline hafnia", "design": {"dopant": "Ge", "codopant": "Ce", "share": 50}, "added_cations_1e14_per_cm2": {"Ce": 3.63, "Ge": 3.63}, "method": "Learned potentials made this structure. NEP89 quenched the two films, and PET-MAD relaxed them, and then, with every mass set to 25 u, melted the middle of the stack at 5000 K, held it at 3200 K for 4.5 ps, cooled it to 1400 K in 9 ps and then to 100 K, and relaxed it. r²SCAN at 500 eV (PAW, Γ point, dipole correction) then relaxed it for up to 12 steps, towards 0.12 eV/Å. Atoms tagged 0 stayed where the potentials put them, and those tagged 2 moved as one body. The undoped stacks' and crystalline oxides' values were calculated beforehand in the DFT code, with the same PAW files. A threshold shift is the vacuum step of a blank, which is the same stack with a layer of HfO₂, less this stack's.", "check_against_measurements": "This method missed its check: for six elements, differences between mean shifts were 0.32 V off, where 0.25 was allowed and predicting no change gives 0.44. That supports a large change's direction, and not its size. The other quantities are unchecked. No measured shift was compared for Ce. No measured shift was compared for Ge.", "limits": "There is no silicon channel, gate metal or fixed charge, and the layer was put at the interface by hand. The potentials have no explicit long-range electrostatics. PET-MAD's energies favour large dipoles more than r²SCAN's do, so it probably exaggerates differences between layers. The slab's free faces can set its gap. The melt's height is fixed by an assumed volume for each oxide, which the added thickness mostly repeats.", "note": "This is one small glass. Its step scatters from glass to glass by 0.6 to 1.2 V, depending on the layer, so only the mean of many is a prediction. A state's shares are as the DFT code divides it among the atoms, and another division would give other shares.", "zero_of_the_shifts": "The blank only adds HfO₂ to HfO₂, which should shift nothing, yet its vacuum step lies 0.26 ± 0.05 V from that of the stack with no layer, for an unknown cause. So the zero of these shifts is unsure by about that much, and those from the blank were mostly more negative than the measured ones.", "threshold_shift_of_all_cells_V": {"mean": -0.392, "standard_error": 0.061, "cells": 122, "mean_from_the_stack_with_no_layer": -0.126}, "r2SCAN": {"vacuum_step_hafnia_less_silica_eV": -1.146, "slab_gap_eV": 1.801, "highest_filled_state_shares": {"Si": 0.01, "O": 0.91, "Hf": 0.02, "Ce": 0.07, "Ge": 0.0}, "lowest_empty_state_shares": {"Si": 0.0, "O": 0.05, "Hf": 0.01, "Ce": 0.94, "Ge": 0.0}, "threshold_shift_V": -0.687, "largest_force_left_eV_per_angstrom": 0.109, "dopants": {"Ce": {"effective_coordination_number": 5.16, "oxygen_bond_angstrom": 2.253, "share_of_its_oxygens_on_Si": 0.3, "share_of_its_oxygens_on_Hf": 0.75}, "Ge": {"effective_coordination_number": 3.96, "oxygen_bond_angstrom": 1.758, "share_of_its_oxygens_on_Si": 0.43, "share_of_its_oxygens_on_Hf": 0.43}}, "Si_O_Si_bridges": 40, "oxygens_on_one_Si": 16, "O_O_bonds": 0}, "structure_from_the_learned_potentials": {"cell_angstrom": [10.5, 10.5, 30.0], "elements": "Si O O O O Si O Si O O O O O O O O Si O O O O Si Si O Si Si Si Si O O O O O O O O O Si O O O Si Si O O O Si O Si Si Si Si O O Si O O O O O O O Si Si O O Si Si O Si O O Hf O O O Hf O O Hf O Hf Hf Hf O O O Hf Hf Hf O O O O O O O O O O O Hf O Hf Hf O O O Hf Hf O Hf O Hf O O O O O Hf Hf O O O O O Hf O O O O Hf Hf O Hf O O O O O O O Hf Hf O O O O O Ce O Ge O Ce Ge O O O O O Ce O O Ge O Ge Ce O", "tags": "111110011001101000000000011101110111111111001001100110110110101100000001212111111121211212121212122122221121111111212222212221112212211122221222111111111111111111111111", "positions_angstrom": [[2.669, 9.811, 11.406], [3.775, 4.164, 10.582], [6.534, 1.521, 11.216], [7.396, 6.112, 16.917], [3.519, 1.115, 15.262], [8.188, 0.898, 7.134], [1.486, 5.811, 5.485], [2.479, 0.104, 14.533], [6.08, 10.214, 16.562], [5.612, 6.841, 7.482], [10.018, 4.666, 8.744], [7.937, 10.101, 12.747], [2.358, 5.469, 12.37], [2.063, 1.444, 8.105], [8.987, 9.266, 10.58], [3.98, 1.221, 6.156], [5.26, 0.381, 6.727], [0.76, 6.857, 7.8], [5.217, 0.581, 8.328], [10.128, 4.132, 6.238], [8.543, 2.496, 7.461], [6.962, 6.324, 8.28], [1.515, 7.2, 6.394], [6.756, 0.891, 6.322], [4.861, 9.972, 9.436], [3.274, 6.845, 12.217], [10.24, 2.293, 11.113], [0.265, 9.214, 17.097], [9.312, 0.175, 6.16], [4.041, 10.401, 10.744], [0.641, 8.442, 18.5], [10.102, 0.905, 11.978], [3.102, 7.544, 6.608], [2.668, 8.169, 11.469], [2.905, 9.178, 15.227], [2.598, 10.424, 12.893], [6.293, 9.407, 10.051], [2.206, 4.472, 11.09], [1.545, 10.348, 10.337], [10.397, 1.741, 9.579], [6.187, 5.497, 9.496], [5.203, 5.055, 10.735], [1.259, 4.335, 6.198], [4.125, 8.691, 8.743], [1.587, 5.568, 10.06], [7.865, 5.227, 7.415], [2.407, 1.551, 6.475], [0.246, 8.343, 15.737], [7.52, 2.752, 15.312], [0.943, 5.465, 8.622], [9.067, 4.085, 7.493], [7.79, 9.178, 9.465], [9.402, 6.414, 14.438], [0.387, 9.993, 8.024], [9.362, 9.939, 12.029], [6.27, 4.178, 11.61], [1.448, 0.438, 5.779], [8.799, 3.082, 11.367], [4.664, 6.406, 11.468], [7.754, 7.709, 8.713], [8.843, 1.347, 18.859], [8.077, 10.421, 8.479], [7.226, 2.915, 11.828], [3.638, 7.752, 15.233], [0.643, 8.482, 5.842], [5.111, 9.277, 6.403], [0.287, 9.986, 6.401], [4.492, 8.036, 7.286], [2.027, 2.975, 5.741], [0.948, 0.635, 9.025], [1.867, 4.512, 7.702], [1.103, 3.252, 11.345], [8.567, 9.914, 22.976], [10.11, 8.873, 13.009], [4.686, 9.907, 24.462], [9.379, 10.053, 17.14], [10.068, 1.045, 20.424], [1.086, 3.837, 19.863], [6.026, 6.372, 20.529], [2.474, 2.888, 18.813], [7.022, 2.33, 13.397], [4.955, 8.214, 20.334], [0.732, 1.153, 24.073], [4.713, 1.349, 16.808], [7.452, 1.165, 22.693], [1.258, 1.326, 19.414], [7.45, 4.318, 14.831], [5.984, 1.16, 24.087], [8.943, 5.194, 15.971], [3.324, 6.398, 22.982], [3.598, 9.948, 20.824], [1.877, 9.9, 24.501], [8.701, 4.755, 18.952], [4.686, 6.402, 24.464], [6.19, 2.943, 20.558], [1.878, 6.398, 24.501], [1.46, 10.323, 17.239], [7.131, 6.414, 24.515], [1.881, 2.899, 24.5], [3.631, 2.886, 20.677], [4.736, 4.658, 22.499], [0.734, 8.151, 24.078], [4.732, 1.155, 22.501], [0.733, 4.651, 24.077], [2.153, 9.931, 19.182], [5.276, 7.838, 15.419], [4.689, 2.91, 24.456], [5.579, 10.197, 13.805], [7.618, 2.98, 18.988], [10.01, 8.187, 20.296], [6.222, 1.408, 18.543], [5.004, 1.169, 20.308], [6.064, 8.062, 18.634], [10.041, 4.77, 20.423], [9.979, 1.165, 22.489], [8.985, 2.925, 20.82], [9.984, 8.159, 22.494], [4.736, 8.15, 22.504], [9.936, 9.914, 24.447], [5.983, 4.66, 24.089], [8.569, 6.414, 22.982], [3.572, 6.357, 20.929], [7.454, 8.162, 22.696], [7.132, 2.912, 24.509], [7.129, 9.912, 24.506], [8.812, 9.906, 20.759], [4.937, 4.609, 20.324], [6.088, 9.949, 20.367], [2.205, 1.15, 22.685], [9.938, 6.408, 24.455], [8.24, 3.205, 16.893], [8.567, 2.915, 22.978], [3.322, 9.901, 22.984], [8.827, 6.496, 20.863], [7.372, 6.428, 18.934], [7.951, 8.72, 15.079], [9.981, 4.662, 22.493], [2.21, 8.149, 22.692], [7.454, 4.667, 22.698], [2.206, 4.65, 22.687], [3.243, 5.059, 18.81], [9.94, 2.91, 24.449], [5.985, 8.158, 24.091], [3.322, 2.902, 22.979], [3.208, 8.032, 19.089], [3.498, 7.192, 13.735], [3.68, 0.861, 18.659], [6.113, 4.62, 18.622], [3.133, 6.665, 16.3], [1.686, 4.877, 15.795], [0.976, 0.657, 14.761], [2.472, 6.465, 19.529], [10.386, 3.761, 15.158], [10.34, 1.722, 16.216], [9.507, 8.127, 14.505], [1.484, 2.99, 17.07], [0.803, 9.763, 20.666], [0.854, 6.497, 20.192], [4.156, 3.126, 17.559], [5.998, 2.498, 15.822], [5.295, 4.818, 16.348], [8.534, 1.499, 15.098], [0.232, 5.663, 16.933], [6.603, 0.661, 12.784], [8.636, 8.027, 18.811], [6.306, 9.217, 15.141], [7.479, 9.906, 18.473], [3.851, 4.392, 15.108]]}, "structure_after_r2SCAN": {"cell_angstrom": [10.5, 10.5, 30.0], "elements": "Si O O O O Si O Si O O O O O O O O Si O O O O Si Si O Si Si Si Si O O O O O O O O O Si O O O Si Si O O O Si O Si Si Si Si O O Si O O O O O O O Si Si O O Si Si O Si O O Hf O O O Hf O O Hf O Hf Hf Hf O O O Hf Hf Hf O O O O O O O O O O O Hf O Hf Hf O O O Hf Hf O Hf O Hf O O O O O Hf Hf O O O O O Hf O O O O Hf Hf O Hf O O O O O O O Hf Hf O O O O O Ce O Ge O Ce Ge O O O O O Ce O O Ge O Ge Ce O", "tags": "111110011001101000000000011101110111111111001001100110110110101100000001212111111121211212121212122122221121111111212222212221112212211122221222111111111111111111111111", "positions_angstrom": [[2.689, 9.924, 11.423], [3.802, 4.276, 10.628], [6.608, 1.71, 11.176], [7.594, 6.53, 16.818], [3.685, 1.447, 15.168], [8.188, 0.898, 7.134], [1.486, 5.811, 5.485], [2.638, 0.408, 14.489], [6.174, 10.533, 16.525], [5.612, 6.841, 7.482], [10.018, 4.666, 8.744], [7.944, 10.198, 12.665], [2.344, 5.584, 12.378], [2.063, 1.444, 8.105], [9.012, 9.305, 10.555], [3.98, 1.221, 6.156], [5.26, 0.381, 6.727], [0.76, 6.857, 7.8], [5.217, 0.581, 8.328], [10.128, 4.132, 6.238], [8.543, 2.496, 7.461], [6.962, 6.324, 8.28], [1.515, 7.2, 6.394], [6.756, 0.891, 6.322], [4.861, 9.972, 9.436], [3.275, 6.959, 12.275], [10.261, 2.421, 11.025], [0.535, 9.633, 17.012], [9.312, 0.175, 6.16], [4.043, 10.469, 10.706], [0.912, 8.874, 18.415], [10.059, 1.061, 11.905], [3.102, 7.544, 6.608], [2.689, 8.287, 11.534], [3.107, 9.483, 15.168], [2.696, 10.638, 12.858], [6.295, 9.415, 10.05], [2.228, 4.571, 11.099], [1.529, 10.392, 10.359], [10.424, 1.798, 9.52], [6.172, 5.558, 9.516], [5.217, 5.17, 10.787], [1.259, 4.335, 6.198], [4.125, 8.691, 8.743], [1.609, 5.633, 10.041], [7.865, 5.227, 7.415], [2.407, 1.551, 6.475], [0.431, 8.727, 15.674], [7.722, 3.097, 15.27], [0.943, 5.465, 8.622], [9.067, 4.085, 7.493], [7.794, 9.18, 9.466], [9.522, 6.764, 14.406], [0.387, 9.993, 8.024], [9.382, 10.071, 11.961], [6.314, 4.34, 11.659], [1.448, 0.438, 5.779], [8.858, 3.28, 11.221], [4.677, 6.511, 11.553], [7.754, 7.709, 8.713], [9.101, 1.826, 18.754], [8.077, 10.421, 8.479], [7.319, 3.102, 11.77], [3.774, 8.032, 15.218], [0.643, 8.482, 5.842], [5.111, 9.277, 6.403], [0.287, 9.986, 6.401], [4.492, 8.036, 7.286], [2.027, 2.975, 5.741], [0.948, 0.635, 9.025], [1.867, 4.512, 7.702], [1.139, 3.337, 11.308], [8.859, 10.402, 22.867], [10.209, 9.118, 12.976], [4.978, 10.395, 24.354], [9.676, 10.503, 17.101], [10.328, 1.524, 20.309], [1.331, 4.322, 19.695], [6.298, 6.844, 20.439], [2.732, 3.353, 18.687], [7.255, 2.52, 13.329], [5.225, 8.678, 20.228], [1.024, 1.64, 23.964], [4.904, 1.727, 16.697], [7.744, 1.653, 22.584], [1.498, 1.797, 19.262], [7.679, 4.637, 14.718], [6.276, 1.648, 23.978], [9.134, 5.536, 15.951], [3.616, 6.886, 22.873], [3.865, 10.427, 20.716], [2.169, 10.388, 24.392], [8.969, 5.218, 18.817], [4.978, 6.889, 24.355], [6.446, 3.394, 20.482], [2.171, 6.885, 24.392], [1.75, 10.726, 17.124], [7.424, 6.901, 24.406], [2.174, 3.386, 24.391], [3.889, 3.348, 20.569], [5.028, 5.145, 22.39], [1.027, 8.638, 23.969], [5.025, 1.643, 22.392], [1.026, 5.138, 23.968], [2.415, 10.392, 19.089], [5.425, 8.091, 15.236], [4.982, 3.397, 24.347], [5.678, 10.488, 13.805], [7.852, 3.44, 18.922], [10.272, 8.657, 20.19], [6.476, 1.854, 18.437], [5.264, 1.633, 20.202], [6.323, 8.513, 18.531], [10.306, 5.248, 20.302], [10.271, 1.652, 22.38], [9.252, 3.409, 20.714], [10.276, 8.647, 22.385], [5.029, 8.638, 22.395], [10.229, 10.402, 24.338], [6.275, 5.148, 23.98], [8.862, 6.901, 22.873], [3.842, 6.85, 20.822], [7.747, 8.65, 22.588], [7.424, 3.399, 24.4], [7.421, 10.399, 24.397], [9.08, 10.387, 20.634], [5.189, 5.079, 20.236], [6.353, 10.415, 20.255], [2.498, 1.638, 22.576], [10.23, 6.896, 24.346], [8.359, 3.632, 16.836], [8.86, 3.402, 22.869], [3.614, 10.389, 22.875], [9.103, 6.969, 20.752], [7.619, 6.89, 18.833], [8.114, 9.114, 15.161], [10.273, 5.15, 22.384], [2.502, 8.636, 22.583], [7.746, 5.155, 22.589], [2.498, 5.137, 22.578], [3.54, 5.494, 18.754], [10.232, 3.398, 24.34], [6.277, 8.645, 23.982], [3.614, 3.39, 22.87], [3.477, 8.501, 18.986], [3.388, 7.29, 13.826], [3.924, 1.312, 18.559], [6.37, 5.076, 18.559], [3.329, 7.014, 16.374], [1.872, 5.3, 15.577], [1.138, 0.973, 14.7], [2.75, 6.925, 19.409], [10.546, 4.106, 15.091], [10.594, 2.126, 16.17], [9.632, 8.468, 14.515], [1.796, 3.459, 16.918], [1.064, 10.246, 20.558], [1.137, 6.964, 20.096], [4.446, 3.547, 17.474], [6.177, 2.843, 15.687], [5.534, 5.179, 16.264], [8.722, 1.833, 15.145], [0.437, 6.055, 16.798], [6.72, 0.883, 12.754], [8.887, 8.49, 18.711], [6.432, 9.518, 15.122], [7.74, 10.372, 18.368], [4.061, 4.778, 15.05]]}, "run_times": ["melt and quench of 2 cells with the learned potential PET-MAD, 64 runs (168 atoms): 2,917 to 5,629 s each on 4 vCPUs (AMD EPYC, Intel Xeon).", "r²SCAN relaxation, 128 runs (168 atoms): 474 to 12,619 s each on 16 vCPUs (AMD EPYC, Intel Xeon).", "HSE06 single point, 4 runs (168 atoms): 518 to 1,249 s each on 16 vCPUs (AMD EPYC, Intel Xeon)."]}